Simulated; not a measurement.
{"formula": "Sc2CrRh5B2", "space_group": "P4/mbm", "property": "magnetic ground state among collinear orders", "method": {"name": "r²SCAN", "program": "dft", "known_error": "On metals of V to Ni other than oxides and halides in our tests, it told rightly whether a magnet has a net moment or is an antiferromagnet in 82 of 96, made strong magnets' net moments 14% too large on average, and gave moments to 13 of 22 that have no magnetic order. Its competing phases and elements may have used one too. Put on one zero, their energies agreed within 0.13 meV per atom in nine of ten, but about one magnetic run in fifty ended in another state."}, "notes": ["The moments are spins alone, and a site's is that within a sphere whose radius is about 0.4 of its atom's shortest bond.", "r²SCAN can give a metal moments that are too large, or that the real one lacks, and can choose the wrong order."], "caution": "Some of these results are doubtful; see the notes after them.", "structure": {"cell": {"a": 9.343, "c": 3.043}, "sites": [["Sc", "4g", 0.176, 0.676, 0], ["Cr", "2a", 0, 0, 0], ["Rh", "2c", 0, 0.5, 0.5], ["Rh", "8j", 0.0709, 0.22, 0.5], ["B", "4g", 0.3758, 0.8758, 0]], "relaxed_in": "r²SCAN", "starting_structure": "a measured one from the Crystallography Open Database"}, "values": {"magnetic_order": "antiferromagnetic", "kind_of_order_is_decided_in_this_method": true, "net_moment_μB_per_formula_unit": 0.0, "site_moments_μB": {"Cr": [3.09, -3.09]}, "list_of_orders": [{"order": "the ground state's order (spins opposed in all of the Cr–Cr pairs at 3.06 Å and half at 6.58 Å)", "energy_meV_per_magnetic_atom": -60}, {"order": "spins opposed in half of the Cr–Cr pairs at 3.06 Å and all at 6.58 Å", "energy_meV_per_magnetic_atom": -60}, {"order": "spins opposed in all of the Cr–Cr pairs at 3.06 Å and none at 6.58 Å", "energy_meV_per_magnetic_atom": -59}, {"order": "spins opposed in half of the Cr–Cr pairs at 3.06 Å and none at 6.58 Å", "energy_meV_per_magnetic_atom": -55}, {"order": "parallel spins", "energy_meV_per_magnetic_atom": 0}]}, "ground_state": {"method": "r²SCAN", "program": "dft", "energy_above_hull_meV_per_atom": 0}, "notes_on_the_results": {"notes": ["By their coarse meshes of k-points, the list's energies can be several meV off.", "Spins are opposed in all of the Cr–Cr pairs at 3.04 Å. The spins form (101) layers 1.4 Å apart, two up and two down.", "This is the lowest state found from nine collinear starts. The list's distances and energies, per Cr, are from rougher runs with fewer k-points, on the structure relaxed from parallel spins. With the two compared states relaxed and with the full k-points, this state lies 67 meV per Cr below parallel spins. The list leaves out further states, from −53 up.", "By our own fit to the orders' energies, the couplings compete. So a non-collinear order, which this search leaves out, is likely to be lower."]}}